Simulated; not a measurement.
{"material": "amorphous Zr₀.₆Hf₀.₄O₂ on SiGe", "family": "amorphous insulators on silicon, germanium and other cubic channels", "design": {"channel": "SiGe", "host": "Zr", "guest": "Hf", "share": 0.4, "nitrogen": 0}, "what": "one periodic stack of amorphous Zr₀.₆Hf₀.₄O₂ and SiGe(001), with two interfaces", "formula": "Hf16Zr24Ge44O96Si44", "method": "A stack is periodic, with two abrupt interfaces on SiGe(001), and has no native oxide, interlayer, hydrogen or fixed charge. The insulator has just enough extra anions to take the electrons of the faces' cut bonds. The channel is an unstrained, ordered cell of eight atoms, and not a random alloy. The insulator was melted and quenched between the faces by the learned potential PET-MAD, with every mass set to 25 u, under restraints that keep the channel whole, its back bonds free of anions, the anions apart and the film unpolarised. Then r²SCAN relaxed it for up to about eight steps at one k-point, with the channel's inner planes held, and lined up the two sides by the potentials at their atoms. The insulator's edges are medians over 6 cells of the glass alone, which PET-MAD quenched and r²SCAN relaxed. They are from PBE0 with 1/ε∞ of exact exchange, in one snapshot of PET-MAD's zero-point and 300 K vibrations. The channel's edges are HSE06's at r²SCAN's lattice, with the valence edge raised as spin–orbit coupling raises r²SCAN's. The code is our DFT code, but for the channel's lattice and spin–orbit shift and the glass's ε∞, which are VASP's.", "check_against_measurements": {"summary": "This method failed its check, against internal photoemission from one group on 12 channels and photoemission from seven groups on silicon. Between channels, a change in the insulator's conduction edge over the channel's valence edge was 0.68 eV off (root mean square), where 0.5 was allowed and predicting no change gives 0.70. A change of insulator was 0.69 eV off for electrons, against 0.64, and 0.87 for holes, against 0.92. Without silica, both were about twice as far off as predicting no change. Against internal photoemission, the conduction edges of insulators other than silica lay 0.5 eV too low on silicon, on average, and 0.5 eV too high on germanium. Barriers for holes were 0.7 eV too high on average, and Al₂O₃'s and HfO₂'s on silicon 0.9 to 2.3 eV too high. Nine of the alloy channels weren't compared, SiGe among them. The channel's gap, which the barrier for electrons subtracts, is unchecked, as are the density, the permittivity and the bonds.", "properties": {}}, "caveats": ["The potential feels no long-range field, and it sets where the ions near the interface end up, and so the interface's dipole. Melting eight pairs again in r²SCAN moved their mean barriers by up to 0.7 eV, and the standard errors leave that out.", "A stack has a gap if r²SCAN gives it over 0.3 eV at its one k-point. The others are averaged in, and the mean is unsound if they are the majority.", "By our own rule, a cell is partly crystallised if its cations' strongest Bragg peak is over half a perfect crystal's. Glassy ones have 0.15 to 0.4 of it, and some lie between.", "The hybrid's gaps of these glasses can miss those of real films by about 2 eV either way. Silica's is 9.9 eV against a measured 8.9 (Afanas'ev and Stesmans, 2000)."], "this_stack": {"electron_barrier_ev": 1.761, "hole_barrier_ev": 2.992, "r2scan_gap_at_one_k_point_ev": 0.988}, "mean_of_all_stacks": {"electron_barrier_ev": 1.736, "hole_barrier_ev": 3.017, "percent_with_a_gap": 70.0}, "partly_crystallised": false, "strongest_bragg_peak_of_the_cations": 0.286, "mean_atom_of_the_channel_faces": {"bonds_to_insulator_anions": 2.0, "bonds_to_insulator_cations": 0.0, "bonds_along_the_face": 0.0, "share_with_under_four_bonds": 0.0}, "largest_force_left_ev_angstrom": 0.116, "quench_ps": 13.8, "structure_from_learned_potential": {"lattice_angstrom": [[11.106, 0.0, 0.0], [0.0, 11.106, 0.0], [0.0, 0.0, 31.522]], "sites_fractional": [["Si", 0.9565, 0.989, 0.4384], ["Ge", 0.2714, 0.2437, 0.444], ["Si", 0.0289, 0.5302, 0.4537], ["Ge", 0.2246, 0.7508, 0.4404], ["Si", 0.5378, 0.0294, 0.4447], ["Ge", 0.7405, 0.2451, 0.4386], ["Si", 0.4619, 0.4648, 0.4364], ["Ge", 0.7641, 0.7627, 0.439], ["Si", 0.1176, 0.3723, 0.4062], ["Ge", 0.389, 0.1181, 0.397], ["Si", 0.1055, 0.8815, 0.3966], ["Ge", 0.3682, 0.6253, 0.398], ["Si", 0.6131, 0.3733, 0.3948], ["Ge", 0.8725, 0.1301, 0.3925], ["Si", 0.6183, 0.8761, 0.3982], ["Ge", 0.8882, 0.6186, 0.4005], ["Si", 0.0058, 0.2547, 0.3544], ["Ge", 0.2459, 0.9993, 0.3544], ["Si", 0.0003, 0.747, 0.3525], ["Ge", 0.2386, 0.4968, 0.3552], ["Si", 0.502, 0.2458, 0.3509], ["Ge", 0.7425, 0.9981, 0.3519], ["Si", 0.4989, 0.7482, 0.3542], ["Ge", 0.7482, 0.5011, 0.3548], ["Si", 0.1223, 0.125, 0.3083], ["Ge", 0.3778, 0.375, 0.3083], ["Si", 0.1223, 0.625, 0.3083], ["Ge", 0.3778, 0.875, 0.3083], ["Si", 0.6223, 0.125, 0.3083], ["Ge", 0.8778, 0.375, 0.3083], ["Si", 0.6223, 0.625, 0.3083], ["Ge", 0.8778, 0.875, 0.3083], ["Si", 0.0027, 0.0, 0.2642], ["Ge", 0.2472, 0.25, 0.2642], ["Si", 0.0027, 0.5, 0.2642], ["Ge", 0.2472, 0.75, 0.2642], ["Si", 0.5027, 0.0, 0.2642], ["Ge", 0.7472, 0.25, 0.2642], ["Si", 0.5027, 0.5, 0.2642], ["Ge", 0.7472, 0.75, 0.2642], ["Si", 0.1223, 0.375, 0.2202], ["Ge", 0.3778, 0.125, 0.2202], ["Si", 0.1223, 0.875, 0.2202], ["Ge", 0.3778, 0.625, 0.2202], ["Si", 0.6223, 0.375, 0.2202], ["Ge", 0.8778, 0.125, 0.2202], ["Si", 0.6223, 0.875, 0.2202], ["Ge", 0.8778, 0.625, 0.2202], ["Si", 0.0027, 0.25, 0.1762], ["Ge", 0.2472, 0.0, 0.1762], ["Si", 0.0027, 0.75, 0.1762], ["Ge", 0.2472, 0.5, 0.1762], ["Si", 0.5027, 0.25, 0.1762], ["Ge", 0.7472, 0.0, 0.1762], ["Si", 0.5027, 0.75, 0.1762], ["Ge", 0.7472, 0.5, 0.1762], ["Si", 0.1223, 0.125, 0.1321], ["Ge", 0.3778, 0.375, 0.1321], ["Si", 0.1223, 0.625, 0.1321], ["Ge", 0.3778, 0.875, 0.1321], ["Si", 0.6223, 0.125, 0.1321], ["Ge", 0.8778, 0.375, 0.1321], ["Si", 0.6223, 0.625, 0.1321], ["Ge", 0.8778, 0.875, 0.1321], ["Si", 0.0072, 0.9985, 0.0865], ["Ge", 0.2509, 0.2496, 0.0853], ["Si", 0.0036, 0.5044, 0.0881], ["Ge", 0.2406, 0.758, 0.0887], ["Si", 0.504, 0.001, 0.0874], ["Ge", 0.7497, 0.2488, 0.0899], ["Si", 0.5017, 0.5035, 0.0883], ["Ge", 0.7495, 0.7491, 0.0849], ["Si", 0.1225, 0.3821, 0.0442], ["Ge", 0.3973, 0.1362, 0.0406], ["Si", 0.1317, 0.8851, 0.0385], ["Ge", 0.3789, 0.6404, 0.0488], ["Si", 0.6335, 0.3832, 0.0473], ["Ge", 0.8858, 0.131, 0.0464], ["Si", 0.6152, 0.8715, 0.0419], ["Ge", 0.8976, 0.6366, 0.0401], ["Si", 0.9812, 0.2782, 0.0024], ["Ge", 0.2846, 1.0, 0.9953], ["Si", 0.0425, 0.7387, 0.9919], ["Ge", 0.2491, 0.5215, 0.0044], ["Si", 0.5532, 0.2432, 0.9994], ["Ge", 0.7446, 0.0117, 0.0062], ["Si", 0.4701, 0.7677, 0.9973], ["Ge", 0.7759, 0.4896, 0.0024], ["O", 0.3936, 0.7006, 0.8353], ["Hf", 0.043, 0.6005, 0.7243], ["O", 0.3775, 0.4675, 0.802], ["O", 0.3864, 0.9536, 0.5684], ["O", 0.8268, 0.5209, 0.8325], ["O", 0.26, 0.8437, 0.484], ["Hf", 0.7598, 0.8727, 0.6182], ["Zr", 0.4776, 0.8893, 0.7615], ["O", 0.9448, 0.473, 0.6737], ["O", 0.9091, 0.6996, 0.6917], ["O", 0.451, 0.5048, 0.707], ["O", 0.7388, 0.4941, 0.551], ["O", 0.746, 0.2613, 0.5707], ["O", 0.9798, 0.5061, 0.5035], ["Zr", 0.7861, 0.5894, 0.8889], ["O", 0.8154, 0.7793, 0.8832], ["Hf", 0.5628, 0.9111, 0.5442], ["O", 0.9285, 0.2502, 0.8466], ["O", 0.6521, 0.1388, 0.9844], ["O", 0.3429, 0.2026, 0.8481], ["O", 0.1145, 0.4238, 0.7173], ["Hf", 0.4781, 0.0648, 0.8493], ["Zr", 0.0631, 0.3803, 0.6323], ["O", 0.6649, 0.6817, 0.826], ["O", 0.0596, 0.0052, 0.9021], ["O", 0.9477, 0.5033, 0.5941], ["O", 0.5849, 0.912, 0.6101], ["O", 0.5512, 0.3133, 0.9528], ["O", 0.904, 0.5087, 0.7553], ["O", 0.5271, 0.745, 0.5437], ["O", 0.9007, 0.0065, 0.5984], ["O", 0.6086, 0.5611, 0.8875], ["O", 0.0486, 0.9496, 0.6888], ["O", 0.3362, 0.9811, 0.8706], ["Hf", 0.9572, 0.3028, 0.9065], ["O", 0.4277, 0.4478, 0.8816], ["Hf", 0.208, 0.8506, 0.7107], ["O", 0.8377, 0.2615, 0.7773], ["O", 0.7078, 0.1345, 0.6462], ["O", 0.2594, 0.0795, 0.9489], ["Zr", 0.997, 0.6495, 0.5553], ["O", 0.2051, 0.4787, 0.6273], ["Zr", 0.6081, 0.6002, 0.522], ["O", 0.845, 0.1426, 0.9163], ["O", 0.3781, 0.8717, 0.9815], ["O", 0.7651, 0.3048, 0.7045], ["O", 0.4953, 0.3299, 0.6385], ["O", 0.0459, 0.1957, 0.7457], ["Zr", 0.6085, 0.3913, 0.6928], ["O", 0.153, 0.6835, 0.5772], ["O", 0.9857, 0.0537, 0.4833], ["O", 0.5953, 0.985, 0.7291], ["O", 0.0401, 0.233, 0.9592], ["O", 0.6395, 0.1289, 0.4583], ["Zr", 0.8235, 0.5966, 0.6454], ["O", 0.7767, 0.3649, 0.8943], ["O", 0.7942, 0.936, 0.677], ["Hf", 0.2075, 0.0949, 0.8886], ["Hf", 0.2591, 0.1527, 0.7815], ["Hf", 0.0934, 0.6375, 0.9049], ["O", 0.54, 0.5356, 0.4705], ["O", 0.4117, 0.0555, 0.7867], ["Hf", 0.9309, 0.3422, 0.7268], ["O", 0.1251, 0.0853, 0.8187], ["O", 0.1745, 0.5842, 0.7732], ["Zr", 0.8539, 0.1705, 0.6143], ["Zr", 0.5095, 0.4988, 0.9375], ["O", 0.2944, 0.827, 0.7692], ["Zr", 0.8708, 0.376, 0.5384], ["Hf", 0.9066, 0.8692, 0.7219], ["Zr", 0.2629, 0.9886, 0.5201], ["O", 0.9658, 0.7893, 0.5205], ["O", 0.9821, 0.2806, 0.5814], ["Hf", 0.2724, 0.3793, 0.8533], ["O", 0.4194, 0.8318, 0.6993], ["Zr", 0.2814, 0.4398, 0.7484], ["O", 0.6909, 0.5567, 0.7109], ["Hf", 0.4094, 0.8964, 0.6322], ["Zr", 0.706, 0.1043, 0.7087], ["Zr", 0.8997, 0.9474, 0.9083], ["Zr", 0.2267, 0.7116, 0.8149], ["Zr", 0.7561, 0.3449, 0.8274], ["O", 0.6809, 0.7208, 0.651], ["O", 0.3163, 0.2655, 0.7298], ["O", 0.487, 0.9792, 0.4898], ["O", 0.8532, 0.893, 0.4537], ["O", 0.6284, 0.2258, 0.8487], ["O", 0.1129, 0.9811, 0.5507], ["O", 0.8142, 0.9386, 0.9642], ["O", 0.5025, 0.6722, 0.9611], ["O", 0.8704, 0.7279, 0.6005], ["O", 0.5805, 0.0541, 0.9019], ["O", 0.6337, 0.4596, 0.793], ["Hf", 0.9408, 0.9542, 0.5344], ["O", 0.5485, 0.2244, 0.7103], ["O", 0.7243, 0.7022, 0.488], ["O", 0.4065, 0.0562, 0.6568], ["O", 0.5045, 0.4764, 0.5566], ["O", 0.2042, 0.3288, 0.7959], ["O", 0.7444, 0.923, 0.55], ["O", 0.1001, 0.7536, 0.8581], ["O", 0.1445, 0.6317, 0.9748], ["O", 0.258, 0.149, 0.4893], ["O", 0.3442, 0.4679, 0.9648], ["O", 0.1426, 0.2839, 0.8869], ["Zr", 0.6743, 0.1988, 0.912], ["O", 0.1895, 0.6638, 0.69], ["O", 0.131, 0.632, 0.4631], ["Zr", 0.5069, 0.5637, 0.8329], ["O", 0.0022, 0.7781, 0.9442], ["Zr", 0.2512, 0.6545, 0.6293], ["O", 0.4265, 0.6955, 0.6341], ["O", 0.2335, 0.0372, 0.7275], ["O", 0.8745, 0.3683, 0.9835], ["O", 0.8552, 0.0297, 0.7512], ["O", 0.0635, 0.7846, 0.7467], ["Zr", 0.7435, 0.8477, 0.8259], ["Hf", 0.7428, 0.5999, 0.7724], ["Hf", 0.3883, 0.219, 0.6726], ["O", 0.8145, 0.3072, 0.4838], ["O", 0.71, 0.5372, 0.9547], ["O", 0.5684, 0.7226, 0.7523], ["O", 0.2039, 0.2298, 0.6525], ["O", 0.238, 0.8478, 0.6441], ["O", 0.9626, 0.2287, 0.6659], ["O", 0.86, 0.9895, 0.8421], ["O", 0.3707, 0.3682, 0.4581], ["Zr", 0.6081, 0.3791, 0.589], ["O", 0.6904, 0.4617, 0.6372], ["O", 0.203, 0.5446, 0.8692], ["Zr", 0.1058, 0.1215, 0.6914], ["Zr", 0.9487, 0.1188, 0.8027], ["Zr", 0.5348, 0.6725, 0.6913], ["O", 0.583, 0.927, 0.8192], ["O", 0.9612, 0.5185, 0.9079], ["O", 0.8192, 0.7774, 0.7725]]}, "structure_after_r2scan": {"lattice_angstrom": [[11.106, 0.0, 0.0], [0.0, 11.106, 0.0], [0.0, 0.0, 31.522]], "sites_fractional": [["Si", 0.9569, 0.9853, 0.4373], ["Ge", 0.2713, 0.2443, 0.4432], ["Si", 0.0275, 0.5267, 0.452], ["Ge", 0.2218, 0.7475, 0.4392], ["Si", 0.5352, 0.0256, 0.443], ["Ge", 0.7365, 0.2424, 0.4373], ["Si", 0.463, 0.463, 0.4346], ["Ge", 0.7636, 0.7616, 0.4385], ["Si", 0.1175, 0.3692, 0.4063], ["Ge", 0.3867, 0.1176, 0.3967], ["Si", 0.1051, 0.8777, 0.396], ["Ge", 0.3686, 0.6259, 0.3981], ["Si", 0.6125, 0.3707, 0.3937], ["Ge", 0.8725, 0.1298, 0.3926], ["Si", 0.6184, 0.873, 0.3981], ["Ge", 0.8867, 0.6183, 0.4004], ["Si", 0.005, 0.2541, 0.3538], ["Ge", 0.2449, 0.9975, 0.3538], ["Si", 0.9986, 0.7454, 0.3518], ["Ge", 0.2384, 0.4959, 0.3552], ["Si", 0.5005, 0.2439, 0.3502], ["Ge", 0.7422, 0.997, 0.3518], ["Si", 0.4982, 0.7477, 0.3536], ["Ge", 0.7476, 0.4998, 0.3542], ["Si", 0.1223, 0.125, 0.3083], ["Ge", 0.3778, 0.375, 0.3083], ["Si", 0.1223, 0.625, 0.3083], ["Ge", 0.3778, 0.875, 0.3083], ["Si", 0.6223, 0.125, 0.3083], ["Ge", 0.8778, 0.375, 0.3083], ["Si", 0.6223, 0.625, 0.3083], ["Ge", 0.8778, 0.875, 0.3083], ["Si", 0.0027, 0.0, 0.2642], ["Ge", 0.2472, 0.25, 0.2642], ["Si", 0.0027, 0.5, 0.2642], ["Ge", 0.2472, 0.75, 0.2642], ["Si", 0.5027, 0.0, 0.2642], ["Ge", 0.7472, 0.25, 0.2642], ["Si", 0.5027, 0.5, 0.2642], ["Ge", 0.7472, 0.75, 0.2642], ["Si", 0.1223, 0.375, 0.2202], ["Ge", 0.3778, 0.125, 0.2202], ["Si", 0.1223, 0.875, 0.2202], ["Ge", 0.3778, 0.625, 0.2202], ["Si", 0.6223, 0.375, 0.2202], ["Ge", 0.8778, 0.125, 0.2202], ["Si", 0.6223, 0.875, 0.2202], ["Ge", 0.8778, 0.625, 0.2202], ["Si", 0.0027, 0.25, 0.1762], ["Ge", 0.2472, 0.0, 0.1762], ["Si", 0.0027, 0.75, 0.1762], ["Ge", 0.2472, 0.5, 0.1762], ["Si", 0.5027, 0.25, 0.1762], ["Ge", 0.7472, 0.0, 0.1762], ["Si", 0.5027, 0.75, 0.1762], ["Ge", 0.7472, 0.5, 0.1762], ["Si", 0.1223, 0.125, 0.1321], ["Ge", 0.3778, 0.375, 0.1321], ["Si", 0.1223, 0.625, 0.1321], ["Ge", 0.3778, 0.875, 0.1321], ["Si", 0.6223, 0.125, 0.1321], ["Ge", 0.8778, 0.375, 0.1321], ["Si", 0.6223, 0.625, 0.1321], ["Ge", 0.8778, 0.875, 0.1321], ["Si", 0.0067, 0.9974, 0.0864], ["Ge", 0.2516, 0.2482, 0.0855], ["Si", 0.0035, 0.5033, 0.0878], ["Ge", 0.241, 0.7564, 0.0886], ["Si", 0.5037, 0.9998, 0.0871], ["Ge", 0.7505, 0.247, 0.0898], ["Si", 0.5013, 0.5019, 0.0885], ["Ge", 0.7493, 0.7483, 0.085], ["Si", 0.1207, 0.3774, 0.0437], ["Ge", 0.3937, 0.1321, 0.0394], ["Si", 0.1295, 0.8805, 0.0376], ["Ge", 0.3768, 0.6351, 0.0483], ["Si", 0.6299, 0.3783, 0.0468], ["Ge", 0.8836, 0.1265, 0.0452], ["Si", 0.6131, 0.8673, 0.0413], ["Ge", 0.8933, 0.6324, 0.039], ["Si", 0.9794, 0.2732, 0.0018], ["Ge", 0.2836, 0.991, 0.995], ["Si", 0.0394, 0.7327, 0.9914], ["Ge", 0.247, 0.5157, 0.0039], ["Si", 0.5515, 0.2374, 0.999], ["Ge", 0.7426, 0.0054, 0.0055], ["Si", 0.4685, 0.7611, 0.997], ["Ge", 0.7732, 0.4814, 0.0023], ["O", 0.3891, 0.6896, 0.8345], ["Hf", 0.0354, 0.5876, 0.7231], ["O", 0.3713, 0.4594, 0.8004], ["O", 0.3799, 0.9463, 0.5669], ["O", 0.8179, 0.5102, 0.832], ["O", 0.2559, 0.8429, 0.4825], ["Hf", 0.7526, 0.8629, 0.6167], ["Zr", 0.4695, 0.8755, 0.7604], ["O", 0.9374, 0.4602, 0.6721], ["O", 0.9021, 0.6875, 0.6901], ["O", 0.4434, 0.4909, 0.7049], ["O", 0.7362, 0.4858, 0.5498], ["O", 0.7432, 0.253, 0.5699], ["O", 0.9766, 0.5, 0.5014], ["Zr", 0.783, 0.5736, 0.8901], ["O", 0.8105, 0.7627, 0.8818], ["Hf", 0.5556, 0.9025, 0.5428], ["O", 0.9236, 0.2393, 0.8452], ["O", 0.6505, 0.1337, 0.9833], ["O", 0.3404, 0.1924, 0.8465], ["O", 0.1067, 0.41, 0.7157], ["Hf", 0.4761, 0.0536, 0.8479], ["Zr", 0.0592, 0.3682, 0.6318], ["O", 0.6532, 0.6717, 0.8224], ["O", 0.0562, 0.9955, 0.9011], ["O", 0.943, 0.4927, 0.5926], ["O", 0.5767, 0.8986, 0.6087], ["O", 0.5446, 0.3051, 0.9519], ["O", 0.8959, 0.4957, 0.7538], ["O", 0.5188, 0.7373, 0.54], ["O", 0.8938, 0.9975, 0.5967], ["O", 0.604, 0.5555, 0.8868], ["O", 0.0423, 0.9364, 0.6881], ["O", 0.3343, 0.9717, 0.8698], ["Hf", 0.9531, 0.2901, 0.9056], ["O", 0.4237, 0.4374, 0.8805], ["Hf", 0.2011, 0.8361, 0.7097], ["O", 0.8306, 0.2483, 0.7761], ["O", 0.7019, 0.1185, 0.6446], ["O", 0.2579, 0.0695, 0.948], ["Zr", 0.9887, 0.6413, 0.5543], ["O", 0.2001, 0.467, 0.6254], ["Zr", 0.608, 0.5942, 0.5206], ["O", 0.8412, 0.1324, 0.9149], ["O", 0.3763, 0.8634, 0.98], ["O", 0.7591, 0.2909, 0.7024], ["O", 0.4911, 0.3157, 0.6359], ["O", 0.0399, 0.1818, 0.7449], ["Zr", 0.603, 0.3785, 0.6909], ["O", 0.1448, 0.674, 0.5762], ["O", 0.9906, 0.047, 0.4824], ["O", 0.586, 0.9727, 0.7273], ["O", 0.0369, 0.226, 0.9585], ["O", 0.6363, 0.1255, 0.4564], ["Zr", 0.8165, 0.5845, 0.6441], ["O", 0.7728, 0.3539, 0.8933], ["O", 0.7886, 0.923, 0.676], ["Hf", 0.2052, 0.0841, 0.8882], ["Hf", 0.2534, 0.1405, 0.7803], ["Hf", 0.0921, 0.625, 0.9049], ["O", 0.5474, 0.5281, 0.4685], ["O", 0.4046, 0.0415, 0.7857], ["Hf", 0.9241, 0.3281, 0.7259], ["O", 0.1198, 0.0737, 0.8174], ["O", 0.1665, 0.5706, 0.7716], ["Zr", 0.848, 0.1606, 0.6136], ["Zr", 0.5058, 0.4917, 0.9369], ["O", 0.2877, 0.8089, 0.7678], ["Zr", 0.8688, 0.3675, 0.5378], ["Hf", 0.9001, 0.8563, 0.721], ["Zr", 0.2567, 0.9866, 0.5189], ["O", 0.9637, 0.7825, 0.5192], ["O", 0.9789, 0.2698, 0.5808], ["Hf", 0.269, 0.3671, 0.8521], ["O", 0.4119, 0.8217, 0.6976], ["Zr", 0.2747, 0.4273, 0.7474], ["O", 0.6841, 0.5441, 0.7089], ["Hf", 0.4009, 0.8868, 0.6305], ["Zr", 0.6989, 0.0898, 0.7075], ["Zr", 0.8982, 0.9312, 0.9076], ["Zr", 0.2211, 0.6944, 0.8149], ["Zr", 0.7512, 0.3335, 0.8264], ["O", 0.674, 0.7092, 0.6491], ["O", 0.3095, 0.2526, 0.7286], ["O", 0.4846, 0.9768, 0.4885], ["O", 0.8513, 0.8932, 0.4536], ["O", 0.6239, 0.2148, 0.8476], ["O", 0.1082, 0.9734, 0.5503], ["O", 0.8077, 0.9319, 0.9623], ["O", 0.5018, 0.6641, 0.9611], ["O", 0.8621, 0.7176, 0.5991], ["O", 0.5793, 0.0425, 0.9005], ["O", 0.628, 0.4467, 0.7916], ["Hf", 0.937, 0.9469, 0.5327], ["O", 0.5412, 0.2126, 0.7084], ["O", 0.7237, 0.699, 0.4873], ["O", 0.3961, 0.0474, 0.6543], ["O", 0.5018, 0.4715, 0.5545], ["O", 0.1996, 0.3172, 0.7948], ["O", 0.7373, 0.9119, 0.5491], ["O", 0.0967, 0.7419, 0.8584], ["O", 0.1415, 0.6257, 0.9744], ["O", 0.2564, 0.1488, 0.4885], ["O", 0.3364, 0.4647, 0.9621], ["O", 0.1389, 0.2724, 0.8855], ["Zr", 0.6703, 0.1874, 0.9119], ["O", 0.181, 0.6503, 0.6882], ["O", 0.1317, 0.6261, 0.4613], ["Zr", 0.5022, 0.5529, 0.8322], ["O", 0.9975, 0.7688, 0.9433], ["Zr", 0.2441, 0.6431, 0.6277], ["O", 0.4193, 0.6848, 0.6322], ["O", 0.2269, 0.0229, 0.7269], ["O", 0.8717, 0.3615, 0.9829], ["O", 0.8477, 0.0156, 0.7508], ["O", 0.0559, 0.7704, 0.7452], ["Zr", 0.7377, 0.8332, 0.825], ["Hf", 0.7347, 0.5875, 0.7705], ["Hf", 0.3824, 0.2096, 0.671], ["O", 0.8107, 0.2998, 0.4832], ["O", 0.7073, 0.5253, 0.9539], ["O", 0.5615, 0.7104, 0.7494], ["O", 0.1972, 0.219, 0.6516], ["O", 0.2308, 0.8358, 0.6429], ["O", 0.9577, 0.2163, 0.6653], ["O", 0.8563, 0.9746, 0.8416], ["O", 0.371, 0.3684, 0.4571], ["Zr", 0.6014, 0.3696, 0.5865], ["O", 0.6829, 0.4511, 0.6352], ["O", 0.1975, 0.5342, 0.8666], ["Zr", 0.1006, 0.1078, 0.6905], ["Zr", 0.9426, 0.1053, 0.8022], ["Zr", 0.5273, 0.66, 0.689], ["O", 0.5788, 0.916, 0.8174], ["O", 0.96, 0.5058, 0.9071], ["O", 0.8133, 0.7634, 0.7714]]}, "definitions": "The barrier for holes is the channel's valence edge less the insulator's, and that for electrons is the insulator's conduction edge less the channel's. By our own rule, the glass's valence edge passes over one filled level for every 20 anions, which in oxides usually puts it 0.2 to 0.7 eV under the highest, and with nitrogen can put it further. Its conduction edge passes over up to as many empty levels that are spread over fewer than ten atoms.", "run_times": ["r²SCAN and HSE06 on the channel's crystal in our DFT code (8 atoms): 40 s on 16 vCPUs (AMD EPYC).", "melt, quench and vibrations of the glass with PET-MAD, 6 runs (99 atoms): 1,718 to 1,877 s each on 4 vCPUs (AMD EPYC).", "r²SCAN relaxation of the glass in our DFT code, 6 runs (99 atoms): 141 to 843 s each on 16 vCPUs (AMD EPYC, Intel Xeon).", "levels of the glass in our DFT code, once with HSE06 and twice with dielectric-dependent PBE0, 6 runs (99 atoms): 269 to 452 s each on 16 vCPUs (AMD EPYC).", "melt and quench of the insulator on the channel with PET-MAD, 10 runs (224 atoms): 960 to 1,468 s each on 16 vCPUs (AMD EPYC).", "r²SCAN relaxation of the stack in our DFT code, 10 runs (224 atoms): 193 to 533 s each on 16 vCPUs (AMD EPYC, Intel Xeon)."]}